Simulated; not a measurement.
{"formula": "La3NTeSe", "space_group": "P2_1/m", "property": "orbital make-up of the electronic states", "method": {"name": "r²SCAN+rVV10, with Löwdin's projections of the states", "program": "our DFT code", "known_error": "In our tests on 61 crystals, our DFT code and VASP agreed within 0.05 eV on a centre and 1 point on a share nine times in ten, but another choice of orbitals often changes a share by 10 to 60% of itself, and typically moves a centre by 0.1 eV, or by 0.3 for an early metal's d and 0.7 for a metal's p."}, "notes": ["Our DFT code projects the states on free atoms' orbitals, made orthogonal by Löwdin's method, and our own script averages over energy, so counts and shares are approximate.", "A shell's centre is the mean energy of the middle 80% of its filled states, over all its element's atoms, and its marks are the means around their 10% and 90% points. Its count includes its share of the bonds, so a formally empty shell has one too.", "What a shell has below the lowest energy that is counted, as in the 2s bands of N, O and F, is left out, so its count can be short.", "Energies are from the Fermi level, and states are counted down to −12 eV, or −17 for Te 5s. A shell may have gaps between its marks, so its centre is a mean and needn't be a level. Weight in a distant band can pull a mark far out, and the centre too.", "Densities of states are of both spins, and are converged to about 5%, except beside narrow peaks and in dips. Those at the Fermi level are averaged over about 0.1 eV, so beside a steep edge they take in its tail.", "The rest of the states lies in shells that aren't named, such as most elements' outer s, or in no orbital, as between the atoms. Most metals' empty p shells aren't projected on, so their neighbours' counts and shares take in part of that weight.", "The d shell of La is wide enough to take in part of the neighbours' states, so its weight in the filled states and at the Fermi level can be too high.", "The f shell of La is empty in the free atom, so its count is mixed in from other states, and its weight in the filled states and at the Fermi level depends much on the projection.", "These states are calculated without spin–orbit coupling, which would split Se 4p and Te 5p."], "structure": {"cell": {"a": 9.161, "b": 4.233, "c": 9.539, "beta": 99.8}, "sites": [["La", "2e", 0.0778, 0.25, 0.35], ["La", "2e", 0.3367, 0.25, 0.9893], ["La", "2e", 0.6139, 0.25, 0.3397], ["N", "2e", 0.5851, 0.25, 0.1007], ["Te", "2e", 0.671, 0.25, 0.7107], ["Se", "2e", 0.1544, 0.25, 0.67]], "relaxed_in": "r²SCAN+rVV10", "starting_structure": "a calculated one from the Alexandria database"}, "values": {"filled_shells": {"La 5d": {"electrons_per_atom": 1.8, "centre_eV": -2.83, "lower_mark_eV": -4.9, "upper_mark_eV": -0.2}, "La 4f": {"electrons_per_atom": 0.2, "centre_eV": -2.53, "lower_mark_eV": -4.3, "upper_mark_eV": -0.3}, "N 2p": {"electrons_per_atom": 3.8, "centre_eV": -2.84, "lower_mark_eV": -3.7, "upper_mark_eV": -2.2}, "Te 5s": {"electrons_per_atom": 1.6, "centre_eV": -11.88, "lower_mark_eV": -12.1, "upper_mark_eV": -11.7}, "Te 5p": {"electrons_per_atom": 4.5, "centre_eV": -3.59, "lower_mark_eV": -4.6, "upper_mark_eV": -2.6}, "Se 4p": {"electrons_per_atom": 4.4, "centre_eV": -4.29, "lower_mark_eV": -4.9, "upper_mark_eV": -3.4}}, "states_at_the_fermi_level_per_eV_per_atom": 0.33, "mean_states_per_eV_per_atom_in_ranges_from_the_fermi_level": {"−1.5 to 0 eV": 0.22, "−0.3 to 0 eV": 0.54, "0 to 0.3 eV": 0.33, "0 to 1.5 eV": 0.92}, "shares_at_the_fermi_level_percent": {"La 5d": 70, "La 4f": 9, "Te 5p": 2, "N 2p": 2, "Se 4p": 2, "the rest": 15}, "states_at_the_fermi_level_per_eV_per_atom_of_its_element": {"La 5d": 0.46, "La 4f": 0.057, "N 2p": 0.043, "Te 5s": 0.004, "Te 5p": 0.044, "Se 4p": 0.037}}, "ground_state": {"method": "r²SCAN+rVV10", "program": "our DFT code", "energy_above_hull_meV_per_atom": 76, "magnetic_order": "none"}, "notes_on_the_results": {"notes": ["Within 1.5 eV of the Fermi level the density of states, per eV and atom and averaged over about 0.1 eV, is highest (3.56) at the upper end of that range. Unaveraged, it is under 0.002, as in a gap or a very light band, from about −1.92 to −1.22 eV."]}, "run_times": {"this_property": ["Our DFT code, r²SCAN+rVV10 single point with density of states (12 atoms, 144 k-points, 896-point k-mesh for the density of states): 62 s on 16 vCPUs (AMD EPYC)."]}}